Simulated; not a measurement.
{"film": "amorphous GeSe", "gas": "H₂O", "bond": "Ge–Se", "reaction": "Ge–Se + H₂O → Ge–OH + H–Se", "method": "Plane-wave PAW DFT in VASP 6.6.1, at Γ, in fixed periodic cells with one molecule and no spin. The learned potential PET-MAD, with D3(BJ), proposed paths from each bond's roomiest sides, chose the bonds that DFT repeats, and chose the optimiser's steps. r²SCAN+rVV10 converged every minimum and saddle on its own forces at 400 eV, and relaxed down both sides of each saddle. Vibrations, and the energies that an outcome or a doubt quotes, are also at those settings. The other energies are single points at those structures, at 600 eV and with harder PAW datasets for most non-metals, in r²SCAN+rVV10, r²SCAN, rev-vdW-DF2 and PBE0-D3(BJ), of which the last three may prefer other structures. The top and the products were also tried as a triplet and with opposed spins, in r²SCAN+rVV10.", "cells": "The film is modelled by 6 periodic cells, with no surface, which were chosen from 10 for a low energy and a wide gap. First a learned NEP potential quenched them from the melt at a median of about 0.5 K/ps under 0.3 GPa, and the learned PET-MAD-S 1.6 annealed those. r²SCAN, in an earlier build of our DFT code, then aged each by keeping whichever of over 100 local disturbances lowered it, and r²SCAN+rVV10 relaxed it to zero stress. This record uses 3 of them, with their atoms relaxed again in VASP.", "atoms_in_a_cell": {"Ge": 52, "Se": 52}, "check_against_measurements": "These reactions missed our check against the literature, which is thin, and covers only H₂O and H₂ at Si–O, Ge–O, Si–Si and Si–N. With zero-point energies, r²SCAN+rVV10's lowest energies of reaction were 0.5 to 1.6 eV under four measured enthalpies, in silica, a sodium silicate and amorphous silicon, with one sign right. That mean error of 1.1 eV, or 530% of their size, misses both our first mark of 35% and the looser 0.3 eV that replaced it. Looking afterwards, we found each measured value between our lowest and typical ones, so these quickly made cells' most strained bonds are probably weaker than those that such measurements see. Only two of three measured orders were right, as H₂ came out harder to free from silicon than from its nitride. Two barriers met their mark of 25% on average, which says little: H₂'s release from silicon was 36% too high, and SiO₂'s typical barrier for H₂O matched a value that a model only extrapolates from the growth of cracks.", "known_errors": "In 14 such reactions of small molecules, all four functionals put the top too low against CCSD(T), by 0.16 to 0.23 eV on average (12 to 18%). So their agreement doesn't bound the error, and a rate may be 10³ to 10⁴ times too high at 25 °C, though tunnelling would raise the true one. Their energies of reaction were 0.03 to 0.05 eV off (4 to 8%). At 26 bonds in films, none of them a sulphide or selenide, our second DFT code agreed in r²SCAN+rVV10 to about 0.01 eV (1 to 2%). So did a 2×2×2 mesh, but for In₂O₃ and silicon's Si–Si, where it was 0.05 to 0.08 eV higher (3 to 13%). The search can miss the molecule's lowest pose near a bond, which leaves a barrier too low. The rest is by the learned potential. In a cell twice as wide, tops moved by 0.05 eV on average (3%) and products by 0.08 eV (13%), mostly down. The choice of random bonds leaves a typical value unsure by about 0.2 eV (11% of a top, and 27% of an energy of reaction), and a lowest value depends on these cells' few most strained bonds. In eight cases of silicon's compounds with no metal, a search with twice the effort moved no lowest or median top or energy of reaction by over 0.07 eV (7% of their mean size).", "definitions": "The molecule H–Y splits across one of the film's bonds M–X, to give M–Y and X–H. Here M is Ge, X is Se, and Y is the molecule's O. Energies over the free gas include the strain of making room in a cell of fixed volume, which a surface would spare, and which can outweigh the bonds' own energies in a dense film or for a large molecule. The molecule reacts alone, inside the film. A second molecule, a surface, a charge or a radical can lower the barrier greatly. Other reactions, as where H goes to an atom that isn't bonded to M, weren't searched, and may be easier or end lower. These products too may lie lower once they have moved further apart. The top is the path's highest saddle, and the barrier counts from the lowest minimum found before it, which is usually the intact molecule near the bond or bound to M. Its way through the film to that minimum isn't included, and may be the slower step. The potential also proposed other forms of the molecule and of the products near the path's two ends, and the ways between those and the path weren't followed. The energy of reaction is that of the products' lowest form found. Where the film relaxed lower once the gas was taken away, energies count from that. Rates are for one bond, by harmonic transition-state theory, with no tunnelling or back reaction. Only the molecule, M, X and X's own H vibrate, none more softly than 60 cm⁻¹. A prefactor goes with the barrier as given, and so holds the zero-point term. The rate at 1 bar is the rate once there times the chance that a molecule is there, in equilibrium with an ideal gas, and free energies have each gas at 1 bar. The film needn't last at these temperatures.", "search": "The cells have 365 such bonds. The potential searched 24 at random, and 24 more whose tops or products were their cell's lowest in a quicker look at the rest. At the random ones it found a saddle at 13, other bonds reacting too or instead at 8, products that didn't last at 2 and no path at 1. Those counts aren't DFT's. At each bond with a barrier the potential then tried eight more poses of the intact molecule, and any in which the film had moved far or settled was passed over. DFT relaxed the lowest if it looked likely to add at least 0.08 eV and a tenth to the barrier, beyond any lasting change of the film at the path's start. ", "summary_eV": {"the lowest top over the free gas": {"r²SCAN+rVV10": 0.43, "r²SCAN": 0.64, "rev-vdW-DF2": 0.4, "PBE0-D3(BJ)": 0.64}, "the barrier at the bond with the lowest top": {"r²SCAN+rVV10": 0.68, "r²SCAN": 0.69, "rev-vdW-DF2": 0.53, "PBE0-D3(BJ)": 0.84}, "the lowest energy of reaction": {"r²SCAN+rVV10": -0.11, "r²SCAN": 0.09, "rev-vdW-DF2": 0.03, "PBE0-D3(BJ)": 0.01}, "a typical top over the free gas": {"r²SCAN+rVV10": 1.48, "r²SCAN": 1.7, "rev-vdW-DF2": 1.44, "PBE0-D3(BJ)": 1.59, "note": "It's over 2 bonds. The potential found a path of this reaction's own at only 13 of 24 random bonds."}, "a typical barrier": {"r²SCAN+rVV10": 1.43, "r²SCAN": 1.44, "rev-vdW-DF2": 1.32, "PBE0-D3(BJ)": 1.5, "note": "It's over 2 bonds. The potential found a path of this reaction's own at only 13 of 24 random bonds."}, "a typical energy of reaction": {"r²SCAN+rVV10": 0.97, "r²SCAN": 1.19, "rev-vdW-DF2": 0.92, "PBE0-D3(BJ)": 1.07, "note": "It's over 2 bonds. The potential found a path of this reaction's own at only 13 of 24 random bonds."}}, "methods_agree_on": {"the sign of the lowest energy of reaction": false, "the sign of a typical energy of reaction": true, "the order of the bonds' tops": false, "the order of their energies of reaction": false}, "bonds": [{"cell": 1, "atoms_M_and_X": [7, 65], "chosen_for": "a low top", "outcome": "The path has 2 saddles.", "over_the_free_gas_and_the_bare_film_eV": {"before the top": {"r²SCAN+rVV10": -0.25, "r²SCAN": -0.05, "rev-vdW-DF2": -0.14, "PBE0-D3(BJ)": -0.2}, "top": {"r²SCAN+rVV10": 0.43, "r²SCAN": 0.64, "rev-vdW-DF2": 0.4, "PBE0-D3(BJ)": 0.64}, "products": {"r²SCAN+rVV10": 0.23, "r²SCAN": 0.44, "rev-vdW-DF2": 0.29, "PBE0-D3(BJ)": 0.42}}, "barrier_eV": {"r²SCAN+rVV10": 0.68, "r²SCAN": 0.69, "rev-vdW-DF2": 0.53, "PBE0-D3(BJ)": 0.84}, "r²SCAN+rVV10": {"zero-point_energies_to_add_eV": {"before the top": 0.06, "top": -0.06, "products": -0.01}, "top's_imaginary_wavenumber_with_the_rest_of_the_film_held_per_cm": 281, "each_step's_start,_saddle_and_end_over_the_path's_start,_at_the_search's_settings,_eV": [[0.0, 0.5, 0.36], [0.36, 0.66, 0.46]], "bare_film": {"M's_neighbours_Å": "Se 2.35, Se 2.43, Ge 2.46, Ge 2.50", "X's_neighbours_Å": "Ge 2.34, Ge 2.43", "angles_at_X_from_M_degrees": [94], "distances_Å": {"M–X": 2.43}, "Bader_charges": {"M": 0.51, "X": -0.52}, "gap_at_Γ_eV": {"r²SCAN+rVV10": 1.0, "PBE0-D3(BJ)": 1.99}}, "before the top": {"distances_Å": {"M–X": 2.44, "M–Y": 3.48, "Y–H": 0.98, "X–H": 3.48}, "Bader_charges": {"M": 0.52, "X": -0.51, "Y": -1.32, "H": 0.62}, "Y's_neighbours_Å": "H 0.98, H 0.99", "gap_at_Γ_eV": {"r²SCAN+rVV10": 0.95, "PBE0-D3(BJ)": 1.94}}, "top": {"distances_Å": {"M–X": 3.94, "M–Y": 1.87, "Y–H": 1.51, "X–H": 1.56}, "Bader_charges": {"M": 0.78, "X": -0.38, "Y": -1.25, "H": 0.22}, "gap_at_Γ_eV": {"r²SCAN+rVV10": 0.81, "PBE0-D3(BJ)": 1.79}}, "products": {"distances_Å": {"M–X": 3.84, "M–Y": 1.89, "Y–H": 2.67, "X–H": 1.48}, "Bader_charges": {"M": 0.76, "X": -0.19, "Y": -1.29, "H": -0.04}, "Y's_neighbours_Å": "H 0.98, Ge 1.89", "gap_at_Γ_eV": {"r²SCAN+rVV10": 0.91, "PBE0-D3(BJ)": 1.91}}, "atoms_about_M_at_the_top_Å": "Ge(M) 0.00 0.00 0.00; O(Y) -1.16 -0.79 -1.23; Se -0.16 2.27 -0.53; H -2.07 -0.47 -1.03; Ge -1.00 -0.82 2.04; Ge 2.41 -0.52 -0.02; H(H) -0.74 -0.45 -2.63; Se(X) 0.17 -0.77 -3.86; Ge 0.07 -2.90 -2.84", "rates": {"25 °C": {"log10_prefactor_per_s": 14.2, "log10_rate_once_there_per_s": 2.7, "log10_rate_at_1_bar_per_s": -1.3, "its_range_over_the_methods": [-4.8, -0.6], "free_energy_of_reaction_eV": 0.65}, "400 °C": {"log10_prefactor_per_s": 13.1, "log10_rate_once_there_per_s": 8.0, "log10_rate_at_1_bar_per_s": 2.1, "its_range_over_the_methods": [0.5, 2.4], "free_energy_of_reaction_eV": 1.23}, "900 °C": {"log10_prefactor_per_s": 12.7, "log10_rate_once_there_per_s": 9.8, "log10_rate_at_1_bar_per_s": 3.4, "its_range_over_the_methods": [2.5, 3.6], "free_energy_of_reaction_eV": 1.94}}}}, {"cell": 1, "atoms_M_and_X": [16, 58], "chosen_for": "being typical", "no_result": "r²SCAN+rVV10 gave no result here. The search hadn't ended after 106 DFT calculations."}, {"cell": 1, "atoms_M_and_X": [18, 94], "chosen_for": "a low top", "outcome": "The path has one saddle. The barrier counts from another minimum of the molecule's, which lies 0.33 eV under the path's start. The products' lowest form is 0.15 eV under the path's own end. M and X stay bonded in the products.", "over_the_free_gas_and_the_bare_film_eV": {"before the top": {"r²SCAN+rVV10": -0.39, "r²SCAN": -0.19, "rev-vdW-DF2": -0.35, "PBE0-D3(BJ)": -0.37}, "top": {"r²SCAN+rVV10": 0.47, "r²SCAN": 0.68, "rev-vdW-DF2": 0.49, "PBE0-D3(BJ)": 0.6}, "products": {"r²SCAN+rVV10": 0.27, "r²SCAN": 0.47, "rev-vdW-DF2": 0.27, "PBE0-D3(BJ)": 0.4}}, "barrier_eV": {"r²SCAN+rVV10": 0.86, "r²SCAN": 0.87, "rev-vdW-DF2": 0.84, "PBE0-D3(BJ)": 0.97}, "r²SCAN+rVV10": {"zero-point_energies_to_add_eV": {"before the top": 0.06, "top": -0.06, "products": -0.02}, "top's_imaginary_wavenumber_with_the_rest_of_the_film_held_per_cm": 187, "bare_film": {"M's_neighbours_Å": "Se 2.52, Se 2.59, Se 2.78", "X's_neighbours_Å": "Ge 2.31, Ge 2.52", "angles_at_X_from_M_degrees": [89], "distances_Å": {"M–X": 2.52}, "Bader_charges": {"M": 0.71, "X": -0.58}, "gap_at_Γ_eV": {"r²SCAN+rVV10": 1.0, "PBE0-D3(BJ)": 1.99}}, "before the top": {"distances_Å": {"M–X": 2.52, "M–Y": 3.98, "Y–H": 0.98, "X–H": 3.79}, "Bader_charges": {"M": 0.71, "X": -0.55, "Y": -1.25, "H": 0.59}, "Y's_neighbours_Å": "H 0.98, H 0.98", "gap_at_Γ_eV": {"r²SCAN+rVV10": 0.99, "PBE0-D3(BJ)": 1.99}}, "top": {"distances_Å": {"M–X": 3.26, "M–Y": 1.91, "Y–H": 1.55, "X–H": 1.54}, "Bader_charges": {"M": 0.96, "X": -0.37, "Y": -1.26, "H": 0.2}, "gap_at_Γ_eV": {"r²SCAN+rVV10": 0.94, "PBE0-D3(BJ)": 1.89}}, "products": {"distances_Å": {"M–X": 3.0, "M–Y": 1.86, "Y–H": 4.19, "X–H": 1.49}, "Bader_charges": {"M": 0.98, "X": -0.16, "Y": -1.27, "H": -0.03}, "Y's_neighbours_Å": "H 0.97, Ge 1.86", "gap_at_Γ_eV": {"r²SCAN+rVV10": 0.94, "PBE0-D3(BJ)": 1.9}}, "atoms_about_M_at_the_top_Å": "Ge(M) 0.00 0.00 0.00; O(Y) -0.33 -1.71 0.77; H 0.44 -2.29 0.89; Se 2.22 -0.19 1.28; H(H) -1.75 -1.88 0.17; Se 0.84 -1.44 -2.31; Se -1.21 1.01 2.50; Se(X) -2.85 -1.38 -0.79; Ge -1.49 -2.09 -2.56; Se -3.04 -2.59 2.68", "rates": {"25 °C": {"log10_prefactor_per_s": 14.1, "log10_rate_once_there_per_s": -0.4, "log10_rate_at_1_bar_per_s": -1.7, "its_range_over_the_methods": [-5.2, -1.7], "free_energy_of_reaction_eV": 0.68}, "400 °C": {"log10_prefactor_per_s": 12.9, "log10_rate_once_there_per_s": 6.5, "log10_rate_at_1_bar_per_s": 2.1, "its_range_over_the_methods": [0.6, 2.1], "free_energy_of_reaction_eV": 1.25}, "900 °C": {"log10_prefactor_per_s": 12.6, "log10_rate_once_there_per_s": 8.9, "log10_rate_at_1_bar_per_s": 3.7, "its_range_over_the_methods": [2.8, 3.7], "free_energy_of_reaction_eV": 1.95}}}, "doubts": ["Some of these results are doubtful; see the notes after them."], "notes_on_the_results": {"doubts": ["The path's own end is only 0.05 eV under its top, so the way on to the products' lowest form may pass higher."]}}, {"cell": 1, "atoms_M_and_X": [39, 82], "chosen_for": "being typical", "outcome": "The path has one saddle.", "over_the_free_gas_and_the_bare_film_eV": {"before the top": {"r²SCAN+rVV10": -0.19, "r²SCAN": 0.01, "rev-vdW-DF2": -0.17, "PBE0-D3(BJ)": -0.16}, "top": {"r²SCAN+rVV10": 1.49, "r²SCAN": 1.7, "rev-vdW-DF2": 1.41, "PBE0-D3(BJ)": 1.62}, "products": {"r²SCAN+rVV10": 1.0, "r²SCAN": 1.21, "rev-vdW-DF2": 0.85, "PBE0-D3(BJ)": 1.12}}, "barrier_eV": {"r²SCAN+rVV10": 1.68, "r²SCAN": 1.69, "rev-vdW-DF2": 1.58, "PBE0-D3(BJ)": 1.78}, "r²SCAN+rVV10": {"zero-point_energies_to_add_eV": {"before the top": 0.06, "top": -0.07, "products": -0.03}, "top's_imaginary_wavenumber_with_the_rest_of_the_film_held_per_cm": 601, "bare_film": {"M's_neighbours_Å": "Se 2.45, Ge 2.47, Se 2.47, Ge 2.65", "X's_neighbours_Å": "Ge 2.47, Ge 2.49, Ge 2.72", "angles_at_X_from_M_degrees": [111, 116], "distances_Å": {"M–X": 2.47}, "Bader_charges": {"M": 0.47, "X": -0.64}, "gap_at_Γ_eV": {"r²SCAN+rVV10": 1.0, "PBE0-D3(BJ)": 1.99}}, "before the top": {"distances_Å": {"M–X": 2.47, "M–Y": 2.83, "Y–H": 0.98, "X–H": 3.31}, "Bader_charges": {"M": 0.56, "X": -0.64, "Y": -1.26, "H": 0.59}, "Y's_neighbours_Å": "H 0.98, H 0.99", "gap_at_Γ_eV": {"r²SCAN+rVV10": 0.98, "PBE0-D3(BJ)": 1.96}}, "top": {"distances_Å": {"M–X": 3.38, "M–Y": 1.89, "Y–H": 1.56, "X–H": 1.54}, "Bader_charges": {"M": 0.79, "X": -0.54, "Y": -1.24, "H": 0.22}, "gap_at_Γ_eV": {"r²SCAN+rVV10": 1.02, "PBE0-D3(BJ)": 2.03}}, "products": {"distances_Å": {"M–X": 3.23, "M–Y": 1.85, "Y–H": 3.37, "X–H": 1.48}, "Bader_charges": {"M": 0.85, "X": -0.28, "Y": -1.24, "H": -0.04}, "Y's_neighbours_Å": "H 0.98, Ge 1.85", "gap_at_Γ_eV": {"r²SCAN+rVV10": 1.02, "PBE0-D3(BJ)": 2.03}}, "atoms_about_M_at_the_top_Å": "Ge(M) 0.00 0.00 0.00; O(Y) 1.46 -0.36 1.14; H 1.15 -0.93 1.87; Se 1.21 -0.84 -1.99; Ge -0.23 2.39 -1.02; Ge -1.48 0.08 2.17; H(H) 2.15 1.01 1.39; Se(X) 2.48 2.24 0.51; Se 3.23 -0.25 3.57; Ge 1.91 4.52 1.19; Ge 4.75 2.86 -0.68", "rates": {"25 °C": {"log10_prefactor_per_s": 15.0, "log10_rate_once_there_per_s": -13.5, "log10_rate_at_1_bar_per_s": -18.7, "its_range_over_the_methods": [-22.2, -17.2], "free_energy_of_reaction_eV": 1.38}, "400 °C": {"log10_prefactor_per_s": 13.8, "log10_rate_once_there_per_s": 1.2, "log10_rate_at_1_bar_per_s": -5.3, "its_range_over_the_methods": [-6.9, -4.6], "free_energy_of_reaction_eV": 1.92}, "900 °C": {"log10_prefactor_per_s": 13.5, "log10_rate_once_there_per_s": 6.3, "log10_rate_at_1_bar_per_s": -0.5, "its_range_over_the_methods": [-1.4, -0.1], "free_energy_of_reaction_eV": 2.58}}}}, {"cell": 1, "atoms_M_and_X": [51, 71], "chosen_for": "being typical", "no_result": "r²SCAN+rVV10 gave no result here. Other bonds reacted."}, {"cell": 2, "atoms_M_and_X": [30, 82], "chosen_for": "being typical", "outcome": "The path has 2 saddles. The barrier counts from another minimum of the molecule's, which lies 0.19 eV under the path's start. The products' lowest form is 0.19 eV under the path's own end.", "over_the_free_gas_and_the_bare_film_eV": {"before the top": {"r²SCAN+rVV10": 0.3, "r²SCAN": 0.5, "rev-vdW-DF2": 0.41, "PBE0-D3(BJ)": 0.34}, "top": {"r²SCAN+rVV10": 1.47, "r²SCAN": 1.69, "rev-vdW-DF2": 1.48, "PBE0-D3(BJ)": 1.55}, "products": {"r²SCAN+rVV10": 0.95, "r²SCAN": 1.16, "rev-vdW-DF2": 1.0, "PBE0-D3(BJ)": 1.03}}, "barrier_eV": {"r²SCAN+rVV10": 1.17, "r²SCAN": 1.19, "rev-vdW-DF2": 1.07, "PBE0-D3(BJ)": 1.21}, "r²SCAN+rVV10": {"zero-point_energies_to_add_eV": {"before the top": 0.07, "top": 0.01, "products": 0.0}, "top's_imaginary_wavenumber_with_the_rest_of_the_film_held_per_cm": 35, "each_step's_start,_saddle_and_end_over_the_path's_start,_at_the_search's_settings,_eV": [[0.0, 0.97, 0.48], [0.48, 0.79, 0.64]], "bare_film": {"M's_neighbours_Å": "Se 2.37, Se 2.37, Ge 2.42, Ge 2.50", "X's_neighbours_Å": "Ge 2.37, Ge 2.57", "angles_at_X_from_M_degrees": [107], "distances_Å": {"M–X": 2.37}, "Bader_charges": {"M": 0.53, "X": -0.63}, "gap_at_Γ_eV": {"r²SCAN+rVV10": 0.9, "PBE0-D3(BJ)": 1.92}}, "before the top": {"distances_Å": {"M–X": 2.37, "M–Y": 4.72, "Y–H": 0.98, "X–H": 2.86}, "Bader_charges": {"M": 0.53, "X": -0.63, "Y": -1.27, "H": 0.59}, "Y's_neighbours_Å": "H 0.98, H 1.00", "gap_at_Γ_eV": {"r²SCAN+rVV10": 0.85, "PBE0-D3(BJ)": 1.87}}, "top": {"distances_Å": {"M–X": 2.96, "M–Y": 2.01, "Y–H": 1.04, "X–H": 1.97}, "Bader_charges": {"M": 0.75, "X": -0.76, "Y": -1.28, "H": 0.57}, "gap_at_Γ_eV": {"r²SCAN+rVV10": 0.87, "PBE0-D3(BJ)": 1.89}}, "products": {"distances_Å": {"M–X": 3.51, "M–Y": 1.83, "Y–H": 4.15, "X–H": 1.48}, "Bader_charges": {"M": 0.85, "X": -0.26, "Y": -1.24, "H": -0.07}, "Y's_neighbours_Å": "H 0.98, Ge 1.83", "gap_at_Γ_eV": {"r²SCAN+rVV10": 0.86, "PBE0-D3(BJ)": 1.88}}, "atoms_about_M_at_the_top_Å": "Ge(M) 0.00 0.00 0.00; O(Y) -1.52 -1.17 0.60; Se 1.03 1.46 1.49; H(H) -0.94 -1.91 1.05; Ge 1.45 -0.93 -1.73; H -1.98 -1.55 -0.23; Ge -2.08 1.26 -0.68; Se(X) 0.93 -2.44 1.40; Se -2.42 0.64 2.81; Ge -3.91 0.41 0.94; Ge 0.18 -4.20 -0.15; Ge -1.74 -1.85 3.53", "rates": {"25 °C": {"log10_prefactor_per_s": 13.4, "log10_rate_once_there_per_s": -6.5, "log10_rate_at_1_bar_per_s": -20.3, "its_range_over_the_methods": [-23.9, -20.3], "free_energy_of_reaction_eV": 1.39}, "400 °C": {"log10_prefactor_per_s": 12.7, "log10_rate_once_there_per_s": 3.9, "log10_rate_at_1_bar_per_s": -6.7, "its_range_over_the_methods": [-8.3, -6.7], "free_energy_of_reaction_eV": 1.99}, "900 °C": {"log10_prefactor_per_s": 12.4, "log10_rate_once_there_per_s": 7.4, "log10_rate_at_1_bar_per_s": -1.9, "its_range_over_the_methods": [-2.9, -1.9], "free_energy_of_reaction_eV": 2.73}}}}, {"cell": 3, "atoms_M_and_X": [17, 56], "chosen_for": "low products", "outcome": "The path has one saddle. The barrier counts from another minimum of the molecule's, which lies 0.06 eV under the path's start. The products' lowest form is 0.21 eV under the path's own end.", "over_the_free_gas_and_the_bare_film_eV": {"before the top": {"r²SCAN+rVV10": -0.17, "r²SCAN": 0.03, "rev-vdW-DF2": -0.17, "PBE0-D3(BJ)": -0.09}, "top": {"r²SCAN+rVV10": 0.76, "r²SCAN": 0.98, "rev-vdW-DF2": 0.83, "PBE0-D3(BJ)": 0.89}, "products": {"r²SCAN+rVV10": -0.11, "r²SCAN": 0.09, "rev-vdW-DF2": 0.03, "PBE0-D3(BJ)": 0.01}}, "barrier_eV": {"r²SCAN+rVV10": 0.93, "r²SCAN": 0.94, "rev-vdW-DF2": 0.99, "PBE0-D3(BJ)": 0.98}, "r²SCAN+rVV10": {"zero-point_energies_to_add_eV": {"before the top": 0.08, "top": 0.04, "products": -0.02}, "top's_imaginary_wavenumber_with_the_rest_of_the_film_held_per_cm": 79, "bare_film": {"M's_neighbours_Å": "Se 2.36, Se 2.37, Se 2.40, Se 2.42", "X's_neighbours_Å": "Ge 2.38, Ge 2.40", "angles_at_X_from_M_degrees": [94], "distances_Å": {"M–X": 2.4}, "Bader_charges": {"M": 0.96, "X": -0.45}, "gap_at_Γ_eV": {"r²SCAN+rVV10": 0.94, "PBE0-D3(BJ)": 1.97}}, "before the top": {"distances_Å": {"M–X": 2.4, "M–Y": 4.04, "Y–H": 0.98, "X–H": 2.46}, "Bader_charges": {"M": 0.97, "X": -0.5, "Y": -1.29, "H": 0.62}, "Y's_neighbours_Å": "H 0.98, H 1.00", "gap_at_Γ_eV": {"r²SCAN+rVV10": 0.91, "PBE0-D3(BJ)": 1.94}}, "top": {"distances_Å": {"M–X": 3.23, "M–Y": 2.03, "Y–H": 1.03, "X–H": 2.08}, "Bader_charges": {"M": 1.17, "X": -0.6, "Y": -1.26, "H": 0.6}, "gap_at_Γ_eV": {"r²SCAN+rVV10": 0.96, "PBE0-D3(BJ)": 1.98}}, "products": {"distances_Å": {"M–X": 4.02, "M–Y": 1.78, "Y–H": 3.6, "X–H": 1.5}, "Bader_charges": {"M": 1.36, "X": -0.24, "Y": -1.24, "H": 0.01}, "Y's_neighbours_Å": "H 0.98, Ge 1.78", "gap_at_Γ_eV": {"r²SCAN+rVV10": 0.94, "PBE0-D3(BJ)": 1.96}}, "atoms_about_M_at_the_top_Å": "Ge(M) 0.00 0.00 0.00; O(Y) 1.76 -0.62 0.78; Se -1.15 -0.10 2.04; Se -0.68 1.86 -1.31; Se -0.12 -1.97 -1.33; H(H) 2.26 0.27 0.79; H 2.29 -1.20 0.16; Se(X) 2.40 2.15 -0.11; Ge 3.29 1.02 -1.91; Se 2.36 -1.02 3.54", "rates": {"25 °C": {"log10_prefactor_per_s": 12.8, "log10_rate_once_there_per_s": -2.9, "log10_rate_at_1_bar_per_s": -8.7, "its_range_over_the_methods": [-12.3, -8.7], "free_energy_of_reaction_eV": 0.31}, "400 °C": {"log10_prefactor_per_s": 12.5, "log10_rate_once_there_per_s": 5.5, "log10_rate_at_1_bar_per_s": -1.5, "its_range_over_the_methods": [-3.1, -1.5], "free_energy_of_reaction_eV": 0.89}, "900 °C": {"log10_prefactor_per_s": 12.3, "log10_rate_once_there_per_s": 8.3, "log10_rate_at_1_bar_per_s": 1.2, "its_range_over_the_methods": [0.2, 1.2], "free_energy_of_reaction_eV": 1.61}}}, "doubts": ["Some of these results are doubtful; see the notes after them."], "notes_on_the_results": {"doubts": ["The path's stretches weren't all joined by saddles' own descents, so it may have a further hump."]}}], "run_times": ["r²SCAN+rVV10 relaxation of the film alone, in VASP, 3 runs (104 atoms): 705 to 1,803 s each on 16 vCPUs (AMD EPYC, Intel Xeon).", "a search for the reaction's paths with the learned potential PET-MAD and D3(BJ), 3 runs (107 atoms): 2,219 to 4,869 s each on 8 vCPUs (AMD EPYC, Intel Xeon).", "r²SCAN+rVV10 search for the saddle and its two sides, in VASP, with the learned potential PET-MAD choosing the steps, 7 runs (107 atoms): 5,553 to 28,987 s each on 16 vCPUs (AMD EPYC, Intel Xeon).", "r²SCAN+rVV10 relaxation of the products, in VASP, with the learned potential PET-MAD choosing the steps, 7 runs (107 atoms): 797 to 1,525 s each on 16 vCPUs (AMD EPYC).", "r²SCAN+rVV10 relaxation of the film once the gas is taken out, in VASP, with the learned potential PET-MAD choosing the steps, 6 runs (104 atoms): 734 to 2,025 s each on 16 vCPUs (AMD EPYC, Intel Xeon).", "a search for the molecule's other poses with the learned potential PET-MAD and D3(BJ), 5 runs (107 atoms): 67 to 212 s each on 4 vCPUs (AMD EPYC).", "single points in r²SCAN+rVV10, then rev-vdW-DF2, then r²SCAN, then PBE0-D3(BJ), in VASP, 19 runs (3 to 107 atoms): 158 to 14,568 s each on 16 vCPUs (AMD EPYC, Intel Xeon).", "r²SCAN+rVV10 vibrations of the reacting atoms, by finite differences, in VASP, 20 runs (104 to 107 atoms): 1,910 to 8,578 s each on 16 vCPUs (AMD EPYC, Intel Xeon).", "r²SCAN+rVV10 single points with no spin, opposed spins and as a triplet, in VASP, 10 runs (107 atoms): 1,571 to 3,178 s each on 16 vCPUs (AMD EPYC, Intel Xeon).", "r²SCAN+rVV10 relaxation of the intact molecule, in VASP, with the learned potential PET-MAD choosing the steps (107 atoms): 546 s on 16 vCPUs (AMD EPYC).", "r²SCAN+rVV10 relaxation and vibrations of the free gas, in VASP (3 atoms): 507 s on 16 vCPUs (Intel Xeon)."]}